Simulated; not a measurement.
{"formula": "Sc2CoInC", "space_group": "P4/mmm", "property": "plasma frequency and Fermi velocity", "method": {"name": "r²SCAN", "program": "The DFT code and BoltzTraP2 26.3.1", "known_error": "In our tests on 28 metals, its plasma frequencies missed the measured ones by 13% in the median and were mostly too high, most of all in the magnets Fe and FeSn, at 1.7 and 2.6 times the measured."}, "notes": ["BoltzTraP2 interpolated the bands from 1458 irreducible k-points. The sums over the Fermi surface are at 300 K, without spin–orbit coupling, averaged over magnetic domains. The plasma frequency is Drude's, unscreened. All electrons are taken to have one mean free path λ, which isn't calculated. Correlations that make electrons heavier are left out.", "These are the figures of the magnetic order that is given, and can change much with that order.", "The remaining notes are on the crystal's structure and ground state.", "r²SCAN puts the magnetic metals Cr, Fe and Co too low in energy beside many of their compounds, so one that has been made can seem unstable, most of all where that element is among its competing phases.", "r²SCAN can give a metal moments that are too large, or that the real one lacks, and can choose the wrong order."], "structure": {"cell": {"a": 4.59, "c": 3.835}, "sites": [["Sc", "2e", 0, 0.5, 0.5], ["Co", "1a", 0, 0, 0], ["In", "1c", 0.5, 0.5, 0], ["C", "1b", 0, 0, 0.5]], "relaxed_in": "r²SCAN", "starting_structure": "a calculated one from the Alexandria database"}, "values": {"plasma_frequency_eV": 2.89, "rms_fermi_velocity_1e5_m_per_s": 3.24, "resistivity_times_mean_free_path_1e-16_ohm_m2": 20.5, "lowest_plasma_frequency_eV": 2.69, "highest_plasma_frequency_eV": 3.26, "resistivity_times_mean_free_path_along_best_axis_1e-16_ohm_m2": 14.9, "resistivity_times_mean_free_path_along_worst_axis_1e-16_ohm_m2": 25.3}, "ground_state": {"method": "r²SCAN", "program": "dft", "energy_above_hull_meV_per_atom": 83, "magnetic_order": "antiferromagnetic"}, "notes_on_the_results": {"notes": ["The plasma frequency is 2.69 eV in the ab plane and 3.26 along c, with a root mean square of 2.89. On their own k-mesh, these sums have 0.49 states per eV and atom at the Fermi level.", "The resistivity times λ is 25.3 × 10⁻¹⁶ Ω m² in the ab plane and 14.9 along c, with a harmonic mean of 20.5."]}, "run_times": {"this_property": ["r²SCAN single point with band energies, 8 runs (10 atoms, 560 k-points, spin-polarised): from 19 s (bands at 320 k-points) to 98 s (bands at 540 k-points) on 16 vCPUs, summing to 5.3 min.", "BoltzTraP2, band interpolation and Boltzmann transport, 4 runs (10 atoms, 14 bands): from 4 s (92 irreducible k-points) to 13 s (1,458 irreducible k-points) on 4 vCPUs (AMD EPYC), summing to 27 s.", "Together these used 86 vCPU-minutes."]}}